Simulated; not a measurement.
{"formula": "MoAlB", "space_group": "Cmcm", "property": "core-level shift in X-ray photoemission", "of": {"line": "Al 2p", "reference": "aluminium, in space group 225"}, "method": {"name": "r²SCAN without spin–orbit coupling, with a core electron lifted to the Fermi level on one atom in a supercell of 54 atoms, and the valence electrons relaxed (ΔSCF). Our own script subtracts the reference crystal's result", "program": "VASP 6.6.1", "known_error": "In our tests on 43 lines of metals it missed the measured shifts by 0.3 eV on average, and Pd's and Pt's in intermetallics were about 0.6 too high."}, "notes": ["A positive shift is a higher binding energy than the reference's. The initial-state part is from the level's depth in the ground state, and the screening part is positive where the hole is screened less well than in the reference. Satellites, vibrations and surfaces are left out.", "The level's depth is from the crystal's own cell, and the screening part from two runs of the supercell with the same settings, with the hole and without. There the hole's atom is a species of its own, and the others may have softer PAW files.", "The reference was calculated at its measured structure."], "structure": {"cell": {"a": 3.203, "b": 13.976, "c": 3.098}, "sites": [["Mo", "4c", 0, 0.0893, 0.25], ["Al", "4c", 0, 0.3014, 0.25], ["B", "4c", 0, 0.4664, 0.25]], "relaxed_in": "r²SCAN", "starting_structure": "a measured one from the Crystallography Open Database"}, "values": {"binding_energy_from_the_fermi_level_eV": 72.55, "binding_energy_shift_eV": -0.15, "initial_state_part_eV": -0.5, "screening_part_eV": 0.34, "counted_from": "the Fermi level", "reference_counted_from": "the Fermi level"}, "ground_state": {"method": "r²SCAN", "program": "our DFT code", "energy_above_hull_meV_per_atom": 0, "magnetic_order": "none"}, "run_times": {"this_property": ["VASP, r²SCAN ground state with its core levels, 2 runs: 12 s (1 atom, 23×23×23 k-mesh) and 41 s (6 atoms, 1,200 k-points) on 16 vCPUs (AMD EPYC).", "VASP, r²SCAN ΔSCF core-level binding energy from a ground state and a core-hole run, 2 runs: 77 s (27 atoms, 4×4×4 k-mesh) and 7.7 min (54 atoms, 48 k-points) on 16 vCPUs (AMD EPYC).", "Together these used 2.6 vCPU-hours.", "Its runs, timed or not, include those on its reference."]}}